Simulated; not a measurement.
{"property": "binding energies and charge levels of a defect pair", "host": "rhombohedral LaAlO₃", "formula": "LaAlO3", "space_group": "R-3c", "defect": "Sr on a site of La next to a vacancy of Al", "symbol": "Sr_La–v_Al", "method": "The defects' values and the gaps are calculated by DFT, and not measured. The main ones are the hybrid HSE06's, with PBE0's and r²SCAN's beside them where those were obtained. The program is the DFT code, a plane-wave PAW code, at 420 eV, with one mean-value k-point in each supercell. In every functional the cell is held at r²SCAN's lattice, and the host's sites and the distances between them are r²SCAN's. At each charge r²SCAN relaxed many starts in the small cell (sites, bonds made or broken, spins and random moves), and the best of those in the main cell. HSE06 then relaxed the best few at the charges that might be stable, with further starts where a carrier might settle on one atom. PBE0, whose gap is wider, relaxed HSE06's lowest states again. Charged cells have Kumagai and Oba's correction (Phys. Rev. B 89, 195205), by our own code, with the static permittivity. Band edges are the perfect crystal's in the same functional, a hybrid's from a coarse mesh plus r²SCAN's change to a fine one, and they aren't shifted to the measured gap. A hybrid's band edges have the atoms where its own relaxed perfect supercell has them. As a check of the size, r²SCAN's lowest structures were relaxed again in the large cell. There is no spin–orbit coupling, dispersion term or vibrational energy. Each run's spin is collinear and fixed. Open shells with no net spin were tried only on dangling bonds in a covalent crystal, or where some moments had turned over by themselves. Holes on separate anions were mostly tried only with parallel spins, so their net spin is undecided.", "known_error": "Against 60 measured levels of pairs, most of them in Si and none a deep one in an oxide, this method's HSE06 missed by 0.09 eV on average and by at most 0.42, so close levels or spins may be in the wrong order, and 14 of the 60 came out metastable or at or beyond a band's edge. Against 18 measured binding energies HSE06 missed by 0.21 eV on average and by at most 0.74, nearly always binding too strongly. Other functionals' values weren't checked against measurements. Levels in wide-gap oxides and nitrides are probably less sure, since they move with the share of exact exchange. The large cell moved about 95% of r²SCAN's levels and bindings by 0.09 eV or less, though it tends to move a layered host's further. Searching 61 defects again, with three times the random moves, found a lower state in HSE06 for 5 of them, by 0.2 to 0.5 eV, and at 7 of 183 stable charges.", "definitions": "The two parts are nearest neighbours of their kinds of site, and an interstitial lies beside its partner or on an atom beside it. A binding energy is the separate parts' energy less the pair's, so it's positive where they attract. At a fixed charge the parts share it in the cheapest way that their counted states allow, which may leave a hole (h⁺) or an electron (e⁻) to the crystal. At a given Fermi level each has its own stable charge, and electrons come and go at that level. A neutral defect is the lowest of its neutral state and its charged ones with their carriers given to the crystal, at the band's edge or self-trapped. Each charge has the lowest sites, shape and spin that were found for it, so a level may join states on unlike sites. Levels are thermodynamic. Stable charges, structures and unlabelled values are HSE06's. A level at or just beyond an edge is of a localised state, and may lie inside the real gap, above all where HSE06's is too narrow. Another functional's values are for the same charges, from its own valence band, and may lie outside its own gap. They're left out where no such state was obtained in it, or its lowest isn't counted. A state isn't counted if a carrier has over 30% of its weight spread on the far half of the atoms, so shallow, hydrogen-like levels are missing, and such a donor or acceptor shows as charged across the gap. Nor is one in which the host breaks down at an extreme charge, by joining its anions with more holes than the parts bring or by further atoms leaving their sites, though most that have a milder charge's shape do count, as do most pairs with v_O at +2. Such states weren't searched in full. Where a note says that a state is so much lower as another defect, with its parts further apart or in a distorted cell, that is before any charge correction. A state's energy is its cell's less the perfect cell's, with its electrons exchanged at the valence band's top and no reservoir for its atoms. Its nearest atoms are in Å from its middle. An atom's moment is the spin in its share of the cell, which can be a neighbour's dangling bond's. A small v is a vacancy.", "notes_with_values_in_HSE06_unless_they_name_another_method": ["Some of these results are doubtful; see the notes after them."], "band_gap_eV": {"HSE06": 5.46, "PBE0": 6.2, "r2SCAN": 4.4}, "binding_energies": {"at_fixed_charge": [{"reaction": "Sr_La(-1) + v_Al(+2) → Sr_La–v_Al(+1)", "doubt": "Undecided, since in HSE06 it would move by -0.7 eV with the rearranged states that aren't counted.", "binding_eV": {"HSE06": 1.15}}, {"reaction": "Sr_La(-1) + v_Al(+1) → Sr_La–v_Al(0)", "doubt": "Undecided, since in HSE06 it would move by -0.6 eV with the rearranged states that aren't counted.", "binding_eV": {"HSE06": 1.0, "PBE0": 1.0}}, {"reaction": "Sr_La(-1) + v_Al(-3) → Sr_La–v_Al(-4)", "binding_eV": {"HSE06": -0.39, "PBE0": -0.4, "r2SCAN": -0.4, "r2SCAN_in_the_large_cell": -0.4}}], "by_fermi_level_in_HSE06": [{"fermi_level": "the valence band's top", "reaction": "Sr_La(+1) + v_Al(+2) + 2 e⁻ → Sr_La–v_Al(+1)", "doubt": "Undecided, since in HSE06 it would move by -0.7 eV with the rearranged states that aren't counted.", "binding_eV": {"HSE06": 0.83}}, {"fermi_level": "mid-gap", "reaction": "Sr_La(-1) + v_Al(-3) → Sr_La–v_Al(-4)", "binding_eV": {"HSE06": -0.39}}, {"fermi_level": "the conduction band's bottom", "reaction": "Sr_La(-1) + v_Al(-3) → Sr_La–v_Al(-4)", "binding_eV": {"HSE06": -0.39}}], "between_neutral_defects_in_HSE06": {"binding_eV": {"HSE06": 1.49}, "with_their_carriers_in_the_crystal": []}}, "stable_charges_in_HSE06": [1, 0, -4], "charge_transition_levels": [{"transition": "(+1/0)", "above_valence_band_eV": {"HSE06": 0.75, "r2SCAN": -0.13}, "below_conduction_band_in_HSE06_eV": 4.72}, {"transition": "(0/-4)", "above_valence_band_eV": {"HSE06": 1.35, "PBE0": 1.74, "r2SCAN": 0.52, "r2SCAN_in_the_large_cell": 0.51}, "below_conduction_band_in_HSE06_eV": 4.11}], "levels_of_metastable_charges_between": [{"transition": "(0/-1)", "above_valence_band_eV": {"HSE06": 1.5, "r2SCAN": 0.58}, "below_conduction_band_in_HSE06_eV": 3.96}, {"transition": "(-1/-2)", "above_valence_band_eV": {"HSE06": 1.47, "r2SCAN": 0.67}, "below_conduction_band_in_HSE06_eV": 4.0}, {"transition": "(-2/-3)", "above_valence_band_eV": {"HSE06": 1.37, "r2SCAN": 0.35}, "below_conduction_band_in_HSE06_eV": 4.1}, {"transition": "(-3/-4)", "above_valence_band_eV": {"HSE06": 1.07, "r2SCAN": 0.49}, "below_conduction_band_in_HSE06_eV": 4.39}], "parts_alone": {"Sr_La": {"stable_charges_in_HSE06": [1, 0, -1], "charge_transition_levels": [{"transition": "(+1/0)", "above_valence_band_eV": {"HSE06": 0.11, "PBE0": 0.47}, "below_conduction_band_in_HSE06_eV": 5.36}, {"transition": "(0/-1)", "above_valence_band_eV": {"HSE06": 0.22, "PBE0": 0.58}, "below_conduction_band_in_HSE06_eV": 5.24}]}, "v_Al": {"stable_charges_in_HSE06": [2, 1, 0, -3], "charge_transition_levels": [{"transition": "(+2/+1)", "above_valence_band_eV": {"HSE06": 0.59, "PBE0": 0.97}, "below_conduction_band_in_HSE06_eV": 4.87}, {"transition": "(+1/0)", "above_valence_band_eV": {"HSE06": 0.71, "PBE0": 1.09}, "below_conduction_band_in_HSE06_eV": 4.75}, {"transition": "(0/-3)", "above_valence_band_eV": {"HSE06": 1.1, "PBE0": 1.48, "r2SCAN": 0.31, "r2SCAN_in_the_large_cell": 0.3}, "below_conduction_band_in_HSE06_eV": 4.36}], "levels_of_metastable_charges_between": [{"transition": "(0/-1)", "above_valence_band_eV": {"HSE06": 1.16, "PBE0": 1.55, "r2SCAN": 0.36, "r2SCAN_in_the_large_cell": 0.37}, "below_conduction_band_in_HSE06_eV": 4.3}, {"transition": "(-1/-2)", "above_valence_band_eV": {"HSE06": 1.27, "PBE0": 1.65, "r2SCAN": 0.23, "r2SCAN_in_the_large_cell": 0.21}, "below_conduction_band_in_HSE06_eV": 4.2}, {"transition": "(-2/-3)", "above_valence_band_eV": {"HSE06": 0.87, "PBE0": 1.25, "r2SCAN": 0.35, "r2SCAN_in_the_large_cell": 0.32}, "below_conduction_band_in_HSE06_eV": 4.59}]}}, "states": [{"method": "HSE06", "charge": 1, "stable_for_fermi_levels_eV": [0.0, 0.75], "net_spin_μB": 1, "structure": "One O lies between the sites, with 2 O at 1.42 Å, 1 Sr at 2.51 Å and 2 La at 3.14 to 3.15 Å. One Sr lies on a 12-fold site of La, with 12 O at 2.47 to 3.01 Å. A 6-fold site of Al is empty, 1.01 Å from the O and 3.50 Å from the Sr. A 6-fold site of O is empty, 1.55 Å from the O and 2.72 Å from the Sr. The two empty sites are 1.90 Å apart. Those two atoms are 2.51 Å apart. Its largest moments, in μB, are 0.67 on O.", "energy_eV": {"HSE06": 3260.631}, "of_which_Kumagai_Oba_correction_eV": -0.087, "nearest_atoms": ["O -0.41 0.37 -0.25", "Sr -0.30 -2.03 0.48", "O -0.57 -0.18 -1.55", "O -1.69 0.64 0.31", "O 1.36 1.90 -1.72", "O -1.58 2.43 -1.78", "Al 2.56 -0.33 1.64", "O 0.08 2.79 0.78", "O 1.01 -4.11 0.39", "O 2.19 1.29 2.48", "O 3.51 0.63 0.33", "O -0.39 -3.38 2.64", "O -2.87 -1.85 0.46", "O 2.48 -1.76 0.45", "O 1.16 -1.09 2.61", "O -1.52 -2.78 -1.76", "O -1.72 -4.31 0.46", "O 1.17 -2.44 -1.78", "O -1.54 -0.88 2.63", "La 2.46 -0.26 -1.82", "La -0.33 1.28 2.75", "La 2.46 2.85 0.34", "La -0.30 1.35 -3.70", "Al -0.27 -4.95 1.54", "La -3.08 -0.28 -1.78", "Al -2.95 -3.37 -0.65"]}, {"method": "HSE06", "charge": 0, "stable_for_fermi_levels_eV": [0.75, 1.35], "net_spin_μB": 0, "structure": "One O lies between the sites, with 2 O at 1.42 Å, 1 Sr at 2.49 Å and 3 La at 3.12 to 3.27 Å. One Sr lies on a 12-fold site of La, with 12 O at 2.48 to 2.94 Å. A 6-fold site of Al is empty, 1.04 Å from the O and 3.52 Å from the Sr. A 6-fold site of O is empty, 1.59 Å from the O and 2.74 Å from the Sr. The two empty sites are 1.90 Å apart. Those two atoms are 2.49 Å apart.", "energy_eV": {"HSE06": 3261.376}, "of_which_Kumagai_Oba_correction_eV": 0, "nearest_atoms": ["O -0.40 0.32 -0.32", "Sr -0.31 -2.02 0.51", "O -1.69 0.56 0.22", "O -0.55 -0.16 -1.65", "O 1.35 1.94 -1.71", "O -0.12 2.85 0.70", "O -1.59 2.41 -1.82", "Al 2.55 -0.30 1.65", "O 1.01 -4.12 0.39", "O 2.15 1.35 2.43", "O -0.40 -3.34 2.63", "O 3.48 0.64 0.32", "O -2.90 -1.88 0.54", "O 1.16 -1.05 2.64", "O 2.49 -1.77 0.50", "O -1.53 -2.73 -1.71", "O -1.72 -4.31 0.46", "O 1.17 -2.39 -1.75", "O -1.53 -0.83 2.64", "La 2.46 -0.23 -1.82", "La -0.33 1.38 2.69", "La 2.29 2.87 0.38", "La -0.31 1.37 -3.74", "Al -0.27 -4.94 1.56", "La -3.09 -0.26 -1.79", "La -2.84 2.84 0.34"], "next_state_found": {"method": "HSE06", "higher_by_eV": {"HSE06": 0.03}, "net_spin_μB": 0, "structure": "One O lies between the sites, with 2 O at 1.41 Å, 2 La at 2.53 to 3.25 Å and 1 Sr at 2.83 Å. One Sr lies on a 12-fold site of La, with 12 O at 2.54 to 2.89 Å. A 6-fold site of Al is empty, 1.09 Å from the O and 3.36 Å from the Sr. A 6-fold site of O is empty, 1.57 Å from the O and 2.77 Å from the Sr. The two empty sites are 1.90 Å apart. Those two atoms are 2.83 Å apart."}}, {"method": "HSE06", "charge": -1, "stable_for_fermi_levels_eV": null, "net_spin_μB": 1, "structure": "One Sr lies on a 12-fold site of La, with 12 O at 2.45 to 3.11 Å. A 6-fold site of Al is empty, 3.50 Å from the Sr. Of the host's other atoms, these have drawn together: O–O from 2.68 to 1.30 Å. Of the host's other atoms, these have drawn apart: Al–O from 1.90 to 2.55 Å and Al–O from 1.90 to 2.60 Å. Its largest moments, in μB, are 0.46 on O and 0.46 on O.", "energy_eV": {"HSE06": 3262.877}, "of_which_Kumagai_Oba_correction_eV": 0.21}, {"method": "HSE06", "charge": -2, "stable_for_fermi_levels_eV": null, "net_spin_μB": 0, "structure": "One O lies between the sites, with 1 O at 1.45 Å and 2 La at 2.29 to 2.37 Å. One Sr lies on a 12-fold site of La, with 11 O at 2.53 to 2.97 Å and 1 Al at 3.23 Å. A 6-fold site of Al is empty, 1.59 Å from the O and 3.15 Å from the Sr. A 6-fold site of O is empty, 1.05 Å from the O and 2.61 Å from the Sr. The two empty sites are 1.90 Å apart. Those two atoms are 3.32 Å apart.", "energy_eV": {"HSE06": 3264.344}, "of_which_Kumagai_Oba_correction_eV": 0.566}, {"method": "HSE06", "charge": -3, "stable_for_fermi_levels_eV": null, "net_spin_μB": 1, "structure": "One Sr lies on a 12-fold site of La, with 12 O at 2.53 to 2.96 Å. A 6-fold site of Al is empty, 3.24 Å from the Sr. Its largest moments, in μB, are 0.65 on O.", "energy_eV": {"HSE06": 3265.711}, "of_which_Kumagai_Oba_correction_eV": 1.03}, {"method": "HSE06", "charge": -4, "stable_for_fermi_levels_eV": [1.35, 5.46], "net_spin_μB": 0, "structure": "One Sr lies on a 12-fold site of La, with 12 O at 2.51 to 2.98 Å. A 6-fold site of Al is empty, 3.19 Å from the Sr.", "energy_eV": {"HSE06": 3266.782}, "of_which_Kumagai_Oba_correction_eV": 1.62, "nearest_atoms": ["Sr 1.30 0.75 0.52", "O -1.15 -2.44 -1.69", "O 0.21 -1.51 0.65", "O -2.67 -1.76 0.65", "O -2.86 -0.07 -1.69", "O 0.04 0.20 -1.77", "O -1.53 0.95 0.64", "O 0.12 3.04 0.59", "O 3.94 0.81 0.56", "O 2.68 -0.15 -1.65", "O -0.06 1.43 2.80", "O 1.59 2.39 -1.66", "O 1.58 -0.79 2.84", "O 2.65 1.74 2.78", "O 2.88 -1.71 0.60", "La -1.27 -0.74 2.45", "O 2.83 3.31 0.57", "La 1.21 -2.16 -1.50", "La -1.27 2.14 -1.51", "La -1.30 -0.75 -3.61", "La -3.84 -2.22 -1.54", "La -1.30 -3.70 0.50", "La -3.88 0.74 0.51", "Al 1.42 0.82 -2.74", "Al -1.30 2.40 1.69", "Al 1.41 -2.33 1.69"]}], "search": {"charges_tried": [-6, -5, -4, -3, -2, -1, 0, 1, 2], "r2SCAN_relaxations_in_the_small_cell": 428, "r2SCAN_relaxations_in_the_main_cell": 54, "HSE06_relaxations": 52}, "host_crystal": {"lattice": "relaxed in r²SCAN", "primitive_cell_Å": ["-2.6840 1.5496 4.3700", "-2.6840 -1.5496 -4.3700", "0.0000 -3.0992 4.3700"], "atoms_Å": ["La -2.6840 -1.5496 -1.0925", "La -2.6840 -1.5496 5.4625", "Al 0.0000 0.0000 0.0000", "Al -2.6840 -1.5496 2.1850", "O -2.8458 0.0000 3.2775", "O -2.5221 -3.0992 1.0925", "O -3.9450 -2.4646 3.2775", "O -1.4229 -0.6346 1.0925", "O -1.2610 -2.1842 3.2775", "O -4.1069 -0.9150 1.0925"], "static_permittivity_in_r2SCAN_xx_yy_zz": [25.7, 25.7, 28.8], "supercells": {"small": {"atoms": 80, "nearest_image_Å": 10.7}, "main": {"atoms": 160, "nearest_image_Å": 13.1, "matrix": [[-1, 1, -1], [-1, 1, 3], [3, 1, -1]], "k_point": [0.23, -0.23, -0.25]}, "large": {"atoms": 330, "nearest_image_Å": 16.1}}}, "notes_on_the_results": {"notes_with_values_in_HSE06_unless_they_name_another_method": ["Sr_La–v_Al(+1) was, in r²SCAN, 0.23 eV lower in a cell that had distorted as a whole, which isn't counted.", "Sr_La–v_Al(+1) has more of the host's atoms off their sites than at -4, so its further carriers may be held by the rearranged host as much as by the defect.", "Sr_La–v_Al(+1) wasn't searched in full, and its shape wasn't carried to further charges.", "Sr_La–v_Al(0) has more of the host's atoms off their sites than at -4, so its further carriers may be held by the rearranged host as much as by the defect.", "v_Al(+2) has another spin within 0.1 eV, so its spin is undecided.", "v_Al(+2) has more bonds between the host's anions than at -3, so its further holes may be held by the rearranged host as much as by the defect.", "v_Al(+1) has more bonds between the host's anions than at -3, so its further holes may be held by the rearranged host as much as by the defect.", "v_Al(+1) has a state in which atoms of the host have joined or left their sites to take the further holes, which isn't counted. It would lie under the less positive charges for a Fermi level below 1.16 eV. The state that is given lies 0.64 eV above it.", "v_Al(+2) has a state in which atoms of the host have joined or left their sites to take the further holes, which isn't counted. It would lie under the less positive charges for a Fermi level below 0.99 eV. The state that is given lies 0.68 eV above it.", "The search of v_Al(+2) was cut short, or few of its relaxations ended as this defect, so a lower state may be missing.", "The search of Sr_La–v_Al went no further than +2, though its parts alone reach +3 in all, so near the valence band a level may be missing and the binding too weak."]}, "run_times": ["search of many r²SCAN relaxations, four at a time, in the small cell, 13 runs (79 to 80 atoms): 780 to 2,008 s each on 16 vCPUs (AMD EPYC).", "r²SCAN relaxation, in the main cell, 55 runs: 46 to 668 s each on 8 vCPUs (AMD EPYC, Intel Xeon).", "HSE06 band edges, in the primitive cell (10 atoms): 12 s on 32 vCPUs (AMD EPYC).", "r²SCAN band edges, in the primitive cell, 2 runs (10 atoms): 6 to 11 s each on 32 vCPUs (AMD EPYC).", "HSE06 relaxation, in the main cell, 53 runs: 6 to 36 s each on one H100.", "r²SCAN relaxation, in the large cell, 3 runs: 5 to 8 s each on one H100.", "PBE0 relaxation, in the main cell, 3 runs: 6 to 9 s each on one H100.", "PBE0 band edges, in the primitive cell (10 atoms): 12 s on 32 vCPUs (AMD EPYC).", "HSE06 band edges, in the primitive cell (10 atoms): 35 s on 16 vCPUs (Intel Xeon).", "PBE0 band edges, in the primitive cell (10 atoms): 26 s on 16 vCPUs (Intel Xeon)."]}